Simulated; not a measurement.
{"formula": "Ga2TaNb2S6", "space_group": "R32", "property": "Bader charges", "method": {"name": "r²SCAN+rVV10, with Bader's analysis of the density", "program": "our DFT code", "known_error": "In our tests on over 100 crystals, our DFT code's and VASP's mean charges of an element differed by 0.01 e in the median, and by about 0.3 e at most, in perchlorates, where our DFT code's match a calculation with all the electrons."}, "notes": ["A Bader charge is not an oxidation state: in a salt it's usually smaller, and in an alloy it also counts how the atoms share the space.", "Our own script averages the atoms' charges, and gives any maximum of the density on a bond between two like atoms of a non-metal or metalloid to those atoms.", "Electrons between the atoms, as in an electride, count as an atom's unless the density has a maximum there.", "The values leave out spin–orbit coupling."], "values": {"mean_charges_e": {"Ga": 0.63, "Ta": 1.73, "Nb": 1.56, "S": -1.02}, "mean_basin_volumes_Å3": {"Ga": 23.6, "Ta": 12.9, "Nb": 13.1, "S": 22.8}}, "structure": {"cell": {"a": 5.774, "c": 23.482}, "sites": [["Ga", "6c", 0, 0, 0.1431], ["Ta", "3a", 0, 0, 0], ["Nb", "6c", 0, 0, 0.3333], ["S", "18f", 0.0003, 0.3327, 0.0665]], "relaxed_in": "r²SCAN+rVV10", "starting_structure": "a calculated one, made by putting other elements into a structure from the Materials Project or the Crystallography Open Database and relaxing it with the learned potential PET-OMat"}, "ground_state": {"method": "r²SCAN+rVV10", "program": "our DFT code", "energy_above_hull_meV_per_atom": 81, "magnetic_order": "none"}, "run_times": {"this_property": ["Our DFT code, r²SCAN+rVV10 single point with Bader charges (11 atoms, 500 k-points): 14 s on 16 vCPUs (AMD EPYC)."]}}